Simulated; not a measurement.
{"formula": "C4H9ClO2S", "space_group": "P2_1/c", "property": "effective masses", "method": {"name": "r²SCAN+rVV10 without spin–orbit coupling or phonons, as the bare bands' conductivity masses, averaged over each edge's carriers at 300 K", "program": "The DFT code and BoltzTraP2 26.3.1"}, "notes": ["A carrier's mass is the harmonic mean over directions.", "The distance to the next band is the least at one k-point, among the states within 0.1 eV of the edge.", "A density-of-states mass gives the effective density of states at 300 K, and can lie under the conductivity mass where a band isn't parabolic.", "Values are capped at 50 mₑ. A heavier mass is only rough, and the interpolation's noise can make it far too light.", "Coordinates of k are in the reciprocal axes of the conventional cell.", "The remaining notes are on the crystal's structure and ground state.", "In a crystal of molecules, the gap in r²SCAN+rVV10 was typically 35 to 45% narrower than by G₀W₀ in our tests."], "values": {"electron_mass_mₑ": 6.0, "electron_masses_by_direction_mₑ": {"at 4° from the normal to the bc plane": 5.2, "along b": 5.3, "at 4° from c": 8.4}, "electron_density_of_states_mass_mₑ": 4.9, "effective_density_of_conduction_states_at_300_K_per_cm3": 2.7e+20, "conduction_bottom_at": "zone-boundary point k = (0.5, 0, 0)", "distance_to_the_next_conduction_band_eV": 0.0, "hole_mass_mₑ": 28, "hole_masses_by_direction_mₑ": {"at 3° from a": 12, "along b": "over 50", "at 3° from the normal to the ab plane": "over 50"}, "hole_density_of_states_mass_mₑ": 21, "effective_density_of_valence_states_at_300_K_per_cm3": 2.5e+21, "valence_top_at": "near k = (0.24, 0.24, −0.24)", "distance_to_the_next_valence_band_eV": 0.0}, "structure": {"cell": {"a": 6.951, "b": 7.272, "c": 14.291, "beta": 110.34}, "sites": [["C", "4e", 0.2219, 0.2372, 0.2576], ["C", "4e", 0.2126, 0.2189, 0.5611], ["C", "4e", 0.2289, 0.5824, 0.1772], ["C", "4e", 0.2771, 0.0882, 0.0481], ["H", "4e", 0.0568, 0.2393, 0.7255], ["H", "4e", 0.047, 0.2102, 0.5458], ["H", "4e", 0.0627, 0.5657, 0.1464], ["H", "4e", 0.2333, 0.5987, 0.4473], ["H", "4e", 0.2603, 0.0924, 0.256], ["H", "4e", 0.2871, 0.2098, 0.8334], ["H", "4e", 0.2554, 0.1233, 0.5122], ["H", "4e", 0.2785, 0.6387, 0.2526], ["H", "4e", 0.2853, 0.6668, 0.129], ["O", "4e", 0.1887, 0.0324, 0.9553], ["O", "4e", 0.3937, 0.5029, 0.6154], ["S", "4e", 0.3456, 0.1396, 0.6859], ["Cl", "4e", 0.2805, 0.6534, 0.919]], "relaxed_in": "r²SCAN+rVV10", "starting_structure": "a measured one from the Crystallography Open Database"}, "ground_state": {"method": "r²SCAN+rVV10", "program": "dft", "energy_above_hull_meV_per_atom": 104, "magnetic_order": "none"}, "notes_on_the_results": {"notes": ["Holes, whose edge lies at a point near k = (0.24, 0.24, −0.24): 11.8 mₑ at 3° from a, 76 along b and 120 at 3° from the normal to the ab plane, with a harmonic mean of 28.3. Their density-of-states mass, with all bands and valleys, is 21.3 mₑ. At the edge's own wavevector, the next band lies 0.03 eV lower. Among the states within 0.1 eV of the edge, that vertical distance falls to zero."], "on_the_method": {"known_error": "We have no test on crystals of molecules or on bands as narrow as its electrons' and holes', whose masses depend strongly on the functional, and whose real carriers often hop as small polarons."}}, "run_times": {"this_property": ["r²SCAN+rVV10 single point with band energies, 6 runs (68 atoms, 18 k-points): from 15 s (bands at 1 k-point) to 2.2 min (bands at 320 k-points) on 16 vCPUs, summing to 4.8 min.", "BoltzTraP2, band interpolation and Boltzmann transport (68 atoms, 18 bands, 213 irreducible k-points): 7 s on 4 vCPUs (AMD EPYC).", "Together these used 78 vCPU-minutes."]}}